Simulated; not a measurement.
{"formula": "Ni5Zn2Sn", "space_group": "I4/mmm", "property": "Mössbauer parameters", "of": {"nucleus": "119Sn"}, "method": {"name": "r²SCAN", "program": "dft", "known_error": "In our tests its isomer shifts missed 27 measured ones by 0.12 mm/s on average, and its splittings were typically a quarter off, and too large for tin(II)."}, "notes": ["The parameters are for atoms at rest. Velocities are for the γ ray of 23.87 keV. The splitting has the sign of eQVzz, for the excited level's tabulated quadrupole moment Q of −132 mb (Stone, IAEA, INDC(NDS)-0833, 2021).", "The isomer shift is against CaSnO₃ or SnO₂, from the density at the nucleus by a straight line that is fitted to the measured shifts of 27 sites. How well it ranks similar crystals hasn't been tested.", "Spin–orbit coupling is left out, which can move the gradients at and beside Sn. In our tests it moved some heavy elements' by next to nothing, and Bi's in Bi₂Se₃ by over half."], "values": {"sites": {"Sn": {"isomer_shift_mm_per_s": 1.3, "quadrupole_splitting_mm_per_s": 0.03, "Vzz_1e21_V_per_m2": -0.34, "asymmetry": 0, "Vzz_axis": "along c"}}}, "structure": {"cell": {"a": 3.778, "c": 13.522}, "sites": [["Ni", "2a", 0, 0, 0], ["Ni", "8g", 0, 0.5, 0.1312], ["Zn", "4e", 0, 0, 0.2475], ["Sn", "2b", 0, 0, 0.5]], "relaxed_in": "r²SCAN", "starting_structure": "a calculated one from the Alexandria database"}, "ground_state": {"method": "r²SCAN", "program": "dft", "energy_above_hull_meV_per_atom": 22, "magnetic_order": "none"}, "notes_on_the_results": {"notes": ["By Löwdin's projections, Sn's valence shell holds 1.45 s and 3.19 p electrons, of which the p orbital along the axis of Vzz holds 1.09 electrons, and the two across it 1.05 each on average. These counts move charge from anions to cations, so they compare only between sites with like neighbours, and to about 0.03 electron. In our tests an imbalance of under 0.2 electron followed the gradient poorly. In a few test crystals an s electron was worth about +3.6 mm/s of shift, and a p electron −0.4."]}, "run_times": {"this_property": ["r²SCAN single point with electric field gradients (8 atoms, 4,096 k-points): 19 s on 16 vCPUs (AMD EPYC).", "r²SCAN single point with electric field gradients (8 atoms, 1,944 k-points): 36 s on 4 vCPUs (AMD EPYC).", "r²SCAN single point (8 atoms, 972 k-points): 30 s on 4 vCPUs (AMD EPYC).", "Together these used 9.5 vCPU-minutes."]}}